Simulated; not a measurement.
{"formula": "C14H16N2O5S", "space_group": "P-1", "property": "spin–orbit splittings at the band edges", "method": {"name": "r²SCAN with spin–orbit coupling", "program": "dft", "known_error": "In our tests on 11 semiconductors with no atom heavier than tellurium, r²SCAN's split-off energies were typically 5% under the measured ones (in Carrier and Wei, arXiv:cond-mat/0403409), while its gaps are usually too narrow, and its spin splittings have had only one test against measurement (Sakano et al., arXiv:1205.3005)."}, "notes": ["The bands, and so the gap, were made self-consistent with spin–orbit coupling, with no atom moved.", "The crystal has an inversion, which with time reversal keeps every level twofold, so no band's spins are split.", "Coordinates of k are in the reciprocal axes of the conventional cell.", "The remaining notes are on the crystal's structure and ground state.", "In a crystal of molecules, the gap in r²SCAN+rVV10 was typically 35 to 45% narrower than by G₀W₀ in our tests."], "structure": {"cell": {"a": 6.72, "b": 10.17, "c": 10.719, "alpha": 77.41, "beta": 86.84, "gamma": 89.22}, "sites": [["C", "2i", 0.0177, 0.3307, 0.3905], ["C", "2i", 0.1656, 0.289, 0.0106], ["C", "2i", 0.1854, 0.5717, 0.2556], ["C", "2i", 0.18, 0.9967, 0.7321], ["C", "2i", 0.2185, 0.1308, 0.6796], ["C", "2i", 0.284, 0.6827, 0.1791], ["C", "2i", 0.2858, 0.4501, 0.2651], ["C", "2i", 0.2883, 0.9118, 0.0745], ["C", "2i", 0.3319, 0.9003, 0.7332], ["C", "2i", 0.4072, 0.1719, 0.6241], ["C", "2i", 0.4434, 0.3147, 0.5688], ["C", "2i", 0.4429, 0.9249, 0.3767], ["C", "2i", 0.4542, 0.4451, 0.86], ["C", "2i", 0.4785, 0.0591, 0.3219], ["H", "2i", 0.0193, 0.3846, 0.468], ["H", "2i", 0.0173, 0.7749, 0.5711], ["H", "2i", 0.0185, 0.2902, 0.0587], ["H", "2i", 0.0386, 0.5811, 0.299], ["H", "2i", 0.0336, 0.9635, 0.7737], ["H", "2i", 0.0905, 0.6257, 0.6788], ["H", "2i", 0.1022, 0.2051, 0.6809], ["H", "2i", 0.1647, 0.2262, 0.9403], ["H", "2i", 0.1853, 0.9961, 0.068], ["H", "2i", 0.277, 0.2528, 0.0803], ["H", "2i", 0.2969, 0.8937, 0.42], ["H", "2i", 0.3147, 0.886, 0.9816], ["H", "2i", 0.37, 0.5581, 0.5312], ["H", "2i", 0.3979, 0.7069, 0.7821], ["H", "2i", 0.3626, 0.1341, 0.3224], ["H", "2i", 0.4289, 0.9356, 0.1105], ["O", "2i", 0.1914, 0.8018, 0.1631], ["O", "2i", 0.213, 0.3316, 0.329], ["O", "2i", 0.2878, 0.773, 0.7901], ["O", "2i", 0.3237, 0.4043, 0.5849], ["O", "2i", 0.3871, 0.659, 0.4993], ["N", "2i", 0.4627, 0.6763, 0.1215], ["N", "2i", 0.467, 0.4402, 0.209], ["S", "2i", 0.2175, 0.4609, 0.9316]], "relaxed_in": "r²SCAN+rVV10", "starting_structure": "a measured one from the Crystallography Open Database"}, "values": {"r²SCAN_gap_without_the_coupling_eV": 3.17, "r²SCAN_gap_with_the_coupling_eV": 3.17, "valence_top_at": "zone-boundary point k = (0, 0.5, 0)", "conduction_bottom_at": "zone-boundary point k = (0.5, 0, 0)", "valence_spin_splitting_meV": 0, "valence_spin_splitting_coefficient_α_eV_Å": 0, "conduction_spin_splitting_meV": 0, "conduction_spin_splitting_coefficient_α_eV_Å": 0}, "ground_state": {"method": "r²SCAN+rVV10", "program": "dft", "energy_above_hull_meV_per_atom": 204, "magnetic_order": "none"}, "notes_on_the_results": {"notes": ["Without the coupling, neither edge is a threefold level that lies clear of the other bands, so no split-off energy is given."]}, "run_times": {"this_property": ["r²SCAN single point, 2 runs (76 atoms): 22 s (18 k-points) and 29 s (54 k-points) on 16 vCPUs (Intel Xeon).", "r²SCAN single point with band energies, 2 runs (76 atoms, 18 k-points): 42 s (bands at 59 k-points) and 63 s (bands at 70 k-points) on 16 vCPUs (Intel Xeon).", "r²SCAN+SOC single point with band energies (76 atoms, 18 k-points, with a search for the band edges over many further k-points): 52 s on 16 vCPUs (Intel Xeon).", "Together these used 55 vCPU-minutes."]}}